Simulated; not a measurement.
{"formula": "Sr4ZnFe3O12", "space_group": "Im-3m", "property": "orbital make-up of the electronic states", "method": {"name": "r²SCAN+U (U = 2.5 eV on Fe), with Löwdin's projections of the states", "program": "our DFT code", "known_error": "In our tests on eleven compounds of Cr to Ni, VASP's U, which acts on other orbitals than our DFT code's, gave the d states 1 to 9 points more of the valence edge, in one made the lowest empty state another band's, and moved the d states' centre up by up to 0.4 eV and the anion's p down by up to 0.6 in the five where those were compared, while another choice of orbitals often changes a share by 10 to 60% of itself."}, "notes": ["Our DFT code projects the states on free atoms' orbitals, made orthogonal by Löwdin's method, and our own script averages over energy, so counts and shares are approximate.", "A shell's centre is the mean energy of the middle 80% of its filled states, over all its element's atoms, and its marks are the means around their 10% and 90% points. Its count includes its share of the bonds, so a formally empty shell has one too.", "What a shell has below the lowest energy that is counted, as in the 2s bands of N, O and F, is left out, so its count can be short.", "In our tests against measurement (in arXiv:1505.05245 and arXiv:2007.11150), r²SCAN put the d states of Zn and Cd 1.6 to 3.2 eV too high.", "Energies are from the Fermi level, and states are counted down to −12 eV, or −17 for Zn 3d. A shell may have gaps between its marks, so its centre is a mean and needn't be a level. Weight in a distant band can pull a mark far out, and the centre too.", "The U lowers the filled states of the shell that it acts on and raises the empty ones, so these figures depend on its size.", "Densities of states are of both spins, and are converged to about 5%, except beside narrow peaks and in dips. Those at the Fermi level are averaged over about 0.1 eV, so beside a steep edge they take in its tail.", "The rest of the states lies in shells that aren't named, such as most elements' outer s, or in no orbital, as between the atoms. Most metals' empty p shells aren't projected on, so their neighbours' counts and shares take in part of that weight.", "The empty d shell of Sr is projected on for the shares, and not for the counts.", "The d shell of Sr is wide enough to take in part of the neighbours' states, so its weight at the Fermi level can be too high.", "The remaining notes are on the crystal's structure and ground state.", "r²SCAN+U can choose the wrong magnetic order, or give one to a crystal that really has none."], "caution": "The crystal's structure or ground state is in some doubt; see the notes after the results.", "structure": {"cell": {"a": 7.712}, "sites": [["Sr", "8c", 0.25, 0.25, 0.25], ["Zn", "2a", 0, 0, 0], ["Fe", "6b", 0, 0.5, 0.5], ["O", "12d", 0.25, 0, 0.5], ["O", "12e", 0.2631, 0, 0]], "relaxed_in": "r²SCAN+U (U = 2.5 eV on Fe)", "starting_structure": "a calculated one from the Alexandria database"}, "values": {"filled_shells": {"Zn 3d": {"electrons_per_atom": 9.8, "centre_eV": -4.91, "lower_mark_eV": -6.0, "upper_mark_eV": -2.3}, "Fe 3d": {"electrons_per_atom": 5.6, "centre_eV": -5.58, "lower_mark_eV": -6.9, "upper_mark_eV": -2.0}, "O 2p": {"electrons_per_atom": 5.1, "centre_eV": -2.29, "lower_mark_eV": -5.4, "upper_mark_eV": -0.5}}, "states_at_the_fermi_level_per_eV_per_atom": 0.28, "mean_states_per_eV_per_atom_in_ranges_from_the_fermi_level": {"−1.5 to 0 eV": 0.86, "−0.3 to 0 eV": 0.45, "0 to 0.3 eV": 0.16, "0 to 1.5 eV": 0.091}, "shares_at_the_fermi_level_percent": {"O 2p": 91, "Fe 3d": 5, "Sr 4d": 1, "Zn 3d": 1, "the rest": 2}, "states_at_the_fermi_level_per_eV_per_atom_of_its_element": {"Sr 4d": 0.018, "Zn 3d": 0.053, "Fe 3d": 0.091, "O 2p": 0.42}}, "ground_state": {"method": "r²SCAN+U", "program": "our DFT code", "energy_above_hull_meV_per_atom": 31, "magnetic_order": "ferromagnetic"}, "notes_on_the_results": {"notes": ["Within 1.5 eV of the Fermi level the density of states, per eV and atom and averaged over about 0.1 eV, is highest (1.12) at −1.10 eV. It stays above half of that from −2.48 to −0.23 eV, which reaches beyond those 1.5 eV. Within 1.5 eV of the Fermi level it is lowest (0.056) at +0.75 eV.", "The remaining notes are on the crystal's structure and ground state.", "The electrons with a U may settle in several states, and this is the lowest that a search found in this cell.", "The crystal comes out as a metal with its U, which suits insulators: a U favours moments, and an order of charges or orbitals that would open a gap can be missed."]}, "run_times": {"this_property": ["Our DFT code, r²SCAN+U single point with density of states, 2 runs (20 atoms, 7×7×7 k-mesh, 12×12×12 k-mesh for the density of states, spin-polarised): 32 to 46 s each on 16 vCPUs.", "Of these, the runs added for the analysis of the shells (methods run: r²SCAN+U) used 8.5 vCPU-minutes.", "Of these, the runs added for the analysis of the Fermi level (methods run: r²SCAN+U) used 12 vCPU-minutes.", "A calculation may also rest on runs that weren't added for it."]}}